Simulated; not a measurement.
{"formula": "YNiGa2", "space_group": "Cmcm", "property": "phonon-limited electrical resistivity", "method": {"name": "Harmonic phonons and their coupling to the electrons by linear response in r²SCAN, without spin–orbit coupling, and then the Boltzmann equation, whose result our own script scales to the converged plasma energy", "program": "dft", "known_error": "In our tests it gave 0.35 to 1.6 times the measured resistivities of 37 compounds, and typically 0.85 times."}, "notes": ["The mesh of phonons stands for a supercell 12 Å wide. The electrons' smearing of 0.4 eV, with which the phonons were calculated, can hide a weak charge-density wave. For the sums over the Fermi surface, the phonons and their coupling were interpolated onto a much denser mesh.", "The resistivity that is given without an axis is the inverse of the conductivity's mean over directions, the mean free path is a mean too, and the plasma energy a root mean square.", "In our tests on 20 superconductors, λ in r²SCAN was typically 1.5 times the value inferred from experiment.", "The remaining notes are on the crystal's structure and ground state.", "A real form can lie above another if it is made at high pressure or temperature. DFT can also misrank two forms, as r²SCAN puts rutile above anatase, and hcp Co above bcc."], "caution": "Some of these results are doubtful; see the notes after them.", "structure": {"cell": {"a": 4.063, "b": 10.183, "c": 6.628}, "sites": [["Y", "4c", 0, 0.0684, 0.25], ["Ni", "4c", 0, 0.7879, 0.25], ["Ga", "8f", 0, 0.3504, 0.0551]], "relaxed_in": "r²SCAN", "starting_structure": "a measured one from the Crystallography Open Database"}, "values": {"resistivity_300K_microohm_cm": 23, "resistivity_by_axis_300K_microohm_cm": {"a": 16, "b": 27, "c": 34}, "resistivity_rise_300K_percent_per_K": 0.36, "resistivity_77K_microohm_cm": 3.9, "resistivity_of_8nm_wire_along_best_of_three_axes_300K_microohm_cm": 25, "current_weighted_mean_free_path_300K_nm": 8.3, "drude_lifetime_300K_fs": 13, "electronic_thermal_conductivity_by_wiedemann_franz_300K_W_per_m_K": 32, "plasma_energy_eV": 4.0, "plasma_energy_by_axis_eV": {"a": 4.9, "b": 3.8, "c": 3.1}, "root_mean_square_fermi_speed_1e6_m_per_s": 0.55, "states_of_both_spins_at_fermi_level_per_eV_per_atom": 0.34, "electron_phonon_coupling_lambda": 0.29, "transport_electron_phonon_coupling": 0.31, "phonon_energy_below_which_half_of_the_transport_coupling_lies_meV": 15, "phonon_energy_below_which_half_of_the_resistivity_at_77K_lies_meV": 13}, "ground_state": {"method": "r²SCAN", "program": "dft", "energy_above_hull_meV_per_atom": 14, "magnetic_order": "none"}, "notes_on_the_results": {"notes": ["In μΩ cm, the resistivity is 1207 times the transport coupling, λ_tr, over the square of the plasma energy in eV, times 0.96 for how fully 300 K excites the phonons, and times 1.01 for the rest: the current favours the states that scatter least, and the bands change within kT of the Fermi level. The rise with temperature and the value at 77 K are by Ziman's formula, which at 77 K lay 10 to 80% above the full Boltzmann equation in our tests.", "The wire is a square one along a, the best of three directions at right angles, whose walls scatter every electron diffusely. Wires in other directions may differ: in our two tests on cubic metals, they gave up to 7% more in NiAl, and about twice as much in ReO₃.", "The mean free path isn't scaled to the converged plasma energy, and its convergence with the mesh for the Fermi surface wasn't checked. With an eighth of the points on the mesh for the Fermi surface, the resistivity comes out within 1%, and the wire's differs by under 1%. The full mesh's density of states is within 3% of the converged one. The phonons' own mesh wasn't refined. At q = (0, 0, 0.5), q = (0, 1, 0.5) and q = (0.5, 0.5, 0) in the reciprocal axes of the cell that is given, where a distortion would double the primitive cell, the phonons are merely interpolated, so an instability there could be missed.", "The remaining notes are on the crystal's structure and ground state.", "The crystal lies 14 meV per atom above another structure of this formula, one built by analogy with a form of SmNiGa₂, in space group Cmmm."]}, "run_times": {"this_property": ["r²SCAN single point, 2 runs (8 atoms): 7 s (72 k-points) and 23 s (640 k-points) on 4 vCPUs (AMD EPYC).", "r²SCAN relaxation (8 atoms, 300 k-points, 5 steps): 7 s on 16 vCPUs (AMD EPYC).", "r²SCAN DFPT electron–phonon coupling with its ground state, Boltzmann resistivity and Eliashberg equations (8 atoms, 324 k-points, 12-point q-mesh, 6,144-point fine k- and q-mesh): 50 min on 60 vCPUs (Intel Xeon).", "Together these used 50 vCPU-hours."]}}